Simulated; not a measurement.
{"formula": "Y3CuO6", "space_group": "P-1", "property": "point defect", "of": {"defect": "Cu vacancy"}, "method": {"name": "HSE06 supercell at one k-point, with the atoms held where r²SCAN left them after a search in PBEsol, and corrected for its size", "program": "VASP 6.6.1, with our DFT code for the band gap and the permittivities, and pydefect 0.10.1 for the correction", "known_error": "This sort of defect wasn't checked systematically, but donors' levels deeper than 0.1 eV were 0.3 eV from measured ones on average, and anion vacancies' 0.5 eV."}, "notes": ["Charges from +3 to −3 were calculated, in a supercell of 60 atoms whose images lie 9.9 Å apart. There, at one mean-value k-point, away from Γ, VASP relaxed 47 defect structures with PBEsol, and then, with r²SCAN, the best at each charge that the defect held. A relaxation stops, often at its first step in the second functional, once it is predicted to gain under 4 meV more in the first or 8 meV in the second, and that gain is counted. One that runs out of steps may have up to 50 meV left. The size correction (after Kumagai and Oba) uses a static permittivity of 12 to 21 by axis.", "At a charge of −1 or above, the vacancy's holes can bond the anions around it in many ways. So further starting structures brought those anions together, or moved one towards the empty site. The most promising new structures, if any, were also relaxed in r²SCAN, and count where it finds them clearly lower. A still lower one isn't ruled out.", "Each charge's spin was chosen at a k-point that splits degenerate levels, and in PBEsol unless another came close there, so a higher one may be the true one. Only the nearest neighbours are listed, so longer bonds may be left out.", "The remaining notes are on the crystal's structure and ground state.", "In our tests on oxides and fluorides of Cu or Ag that is beyond divalent, the gap in r²SCAN was typically 45 to 65% narrower than HSE06's, which may itself be too wide."], "caution": "Some of these results are doubtful; see the notes after them.", "values": {"host_band_gap_eV": 2.26, "stable_charges": [3, 1, -1, -3], "further_charges_may_be_stable": true, "transition_levels": [{"charges": "+3/+1", "above_valence_band_eV": 0.79, "below_conduction_band_eV": 1.46}, {"charges": "+1/-1", "above_valence_band_eV": 1.24, "below_conduction_band_eV": 1.01}, {"charges": "-1/-3", "above_valence_band_eV": 1.61, "below_conduction_band_eV": 0.65}]}, "structure": {"cell": {"a": 3.579, "b": 5.394, "c": 6.826, "alpha": 91.11, "beta": 102.29, "gamma": 91.53}, "sites": [["Y", "1a", 0, 0, 0], ["Y", "2i", 0.3908, 0.468, 0.73], ["Cu", "1b", 0, 0, 0.5], ["O", "2i", 0.1236, 0.8049, 0.302], ["O", "2i", 0.1499, 0.2904, 0.388], ["O", "2i", 0.4798, 0.7428, 0.9788]], "relaxed_in": "r²SCAN", "starting_structure": "a calculated one from the Open Quantum Materials Database"}, "ground_state": {"method": "r²SCAN", "program": "our DFT code", "energy_above_hull_meV_per_atom": 20, "magnetic_order": "none"}, "notes_on_the_results": {"notes": ["VASP then ran HSE06 on seven of the defect's structures and on the perfect cell, with the atoms held. Those are the states that were stable in r²SCAN or might become so, and the hybrid hasn't tested any other charge. The valence-band top is the perfect cell's highest level, moved by r²SCAN's step from its k-point to the true top, and the gap of 2.3 eV is HSE06's by our DFT code.", "As the Fermi level rises through the gap, the defect's charge goes from +3 to +1, then −1, then −3. (+3/+1) lies 0.79 eV above the valence-band top and 1.46 eV below the conduction-band bottom. It takes more than one electron at once, but there the charge +2 lies 0.08 eV higher, so near that a negative U isn't shown. (+1/−1) lies 1.24 eV above the valence-band top and 1.01 eV below the conduction-band bottom. It takes more than one electron at once (negative U), and there the charge 0 lies 0.36 eV higher. (−1/−3) lies 1.61 eV above the valence-band top and 0.65 eV below the conduction-band bottom. It takes more than one electron at once (negative U), and there the charge −2 lies 0.60 eV higher.", "Counting from the valence-band top, the study from r²SCAN's energies, in the same gap, has (+3/+2) at 0.69 eV; (+2/+1) at 0.89 eV; (+1/0) at 1.15 eV; (0/−1) at 1.16 eV; (−1/−3) at 1.51 eV.", "At a charge of −3, its 4 nearest O (at first 1.83 to 1.87 Å away) move about 0.25 Å outwards. At a charge of −1, its 4 nearest O (at first 1.83 to 1.87 Å away) move by up to 0.3 Å outwards and 0.4 Å inwards, and two O have formed a bond of 1.49 Å. At a charge of +1, one O atom nearby moves 2.4 Å, into the empty site, and then has 2 O at 1.46 to 1.50 Å. At a charge of +3, with two unpaired electrons and 93% of the atoms' spin on four O, its 4 nearest O (at first 1.83 to 1.87 Å away) move by 0.2 to 0.5 Å inwards, and 4 atoms have between them formed 2 O–O bonds of 1.34 Å.", "At a charge of 0, HSE06 leaves a force of 2.2 eV/Å, net of any in the perfect cell, on an atom of a localised state that misses being stable by 0.36 eV, so that state might gain up to some tenths of an eV by relaxing."]}, "run_times": {"this_property": ["Our DFT code, r²SCAN single point (10 atoms, 84 k-points): 9 s on 4 vCPUs (AMD EPYC).", "Our DFT code, HSE06 single point with band energies (10 atoms, 128 k-points, bands at 1 k-point): 2.6 min on 16 vCPUs (AMD EPYC).", "Our DFT code, r²SCAN single point with band energies (10 atoms, 144 k-points, bands at 4 k-points): 10 s on 4 vCPUs (AMD EPYC).", "Our DFT code, r²SCAN DFPT Γ-point phonons, permittivity and Born charges with their ground state (10 atoms, 192 k-points, further k-points of its own for the field's response): 38 s on 16 vCPUs (Intel Xeon).", "pydefect, finite-size charge corrections, 58 runs: 2 to 4 s each on 4 vCPUs, summing to 2.2 min.", "Its runs, timed or not, include those on the perfect crystal, and the semilocal search for the defect's structures."]}}